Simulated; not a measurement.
{"formula": "SrCu2Ga", "space_group": "R-3m", "property": "phonon-limited electrical resistivity", "method": {"name": "Harmonic phonons and their coupling to the electrons by linear response in r²SCAN, without spin–orbit coupling, and then the Boltzmann equation, whose result our own script scales to the converged plasma energy", "program": "dft", "known_error": "In our tests it gave 0.35 to 1.6 times the measured resistivities of 37 compounds, and typically 0.85 times."}, "notes": ["The mesh of phonons stands for a supercell 11 Å wide. The electrons' smearing of 0.4 eV, with which the phonons were calculated, can hide a weak charge-density wave. For the sums over the Fermi surface, the phonons and their coupling were interpolated onto a much denser mesh.", "The resistivity that is given without an axis is the inverse of the conductivity's mean over directions, the mean free path is a mean too, and the plasma energy a root mean square.", "The wire is a square one along the best of three directions at right angles, whose walls scatter every electron diffusely. Wires in other directions may differ: in our two tests on cubic metals, they gave up to 7% more in NiAl, and about twice as much in ReO₃.", "In our tests on 20 superconductors, λ in r²SCAN was typically 1.5 times the value inferred from experiment."], "caution": "Some of these results are doubtful; see the notes after them.", "values": {"resistivity_300K_microohm_cm": 14, "resistivity_by_axis_300K_microohm_cm": {"a": 10, "c": 98}, "resistivity_rise_300K_percent_per_K": 0.35, "resistivity_77K_microohm_cm": 2.9, "resistivity_of_8nm_wire_along_best_of_three_axes_300K_microohm_cm": 16, "current_weighted_mean_free_path_300K_nm": 8.8, "drude_lifetime_300K_fs": 10, "electronic_thermal_conductivity_by_wiedemann_franz_300K_W_per_m_K": 51, "plasma_energy_eV": 5.8, "plasma_energy_by_axis_eV": {"a": 7.0, "c": 2.4}, "root_mean_square_fermi_speed_1e6_m_per_s": 0.75, "states_of_both_spins_at_fermi_level_per_eV_per_atom": 0.48, "electron_phonon_coupling_lambda": 0.45, "transport_electron_phonon_coupling": 0.47, "phonon_energy_below_which_half_of_the_transport_coupling_lies_meV": 9.1, "phonon_energy_below_which_half_of_the_resistivity_at_77K_lies_meV": 8.3}, "structure": {"cell": {"a": 4.239, "c": 15.982}, "sites": [["Sr", "3a", 0, 0, 0], ["Cu", "6c", 0, 0, 0.1882], ["Ga", "3b", 0, 0, 0.5]], "relaxed_in": "r²SCAN", "starting_structure": "a measured one from the Crystallography Open Database"}, "ground_state": {"method": "r²SCAN", "program": "dft", "energy_above_hull_meV_per_atom": 0, "magnetic_order": "none"}, "notes_on_the_results": {"notes": ["The density of states is averaged over much less than 0.1 eV, and a mean over that range differs from it.", "In μΩ cm, the resistivity is 1207 times the transport coupling, λ_tr, over the square of the plasma energy in eV, times 0.98 for how fully 300 K excites the phonons, and times 0.87 for the rest: the current favours the states that scatter least, and the bands change within kT of the Fermi level. The rise with temperature and the value at 77 K are by Ziman's formula, which at 77 K lay 10 to 80% above the full Boltzmann equation in our tests.", "The mean free path isn't scaled to the converged plasma energy, and its convergence with the mesh for the Fermi surface wasn't checked. With an eighth of the points on the mesh for the Fermi surface, the resistivity comes out within 1%, and changes by up to 3% along single directions, and the wire's differs by 3%. The full mesh's density of states is within 3% of the converged one. There were 2 runs, in which the phonons' mesh, the k-points and the Fermi surface's mesh stood for supercells of the following widths. At 11, 33 and 89 Å, the Fermi surface wasn't well resolved, and λ was 0.47. The run at 11, 33 and 134 Å gave this result. The phonons' own mesh wasn't refined. At q = (0, 0, 1.5) and q = (0.5, 0, 0.5) in the reciprocal axes of the cell that is given, where a distortion would double the primitive cell, the phonons are merely interpolated, so an instability there could be missed."]}, "run_times": {"this_property": ["r²SCAN single point (4 atoms, 128 k-points): 5 s on 4 vCPUs (AMD EPYC).", "r²SCAN relaxation (4 atoms, 500 k-points, 4 steps): 8 s on 4 vCPUs (AMD EPYC).", "r²SCAN relaxation (4 atoms, 2,560 k-points, 4 steps): 11 s on 16 vCPUs (AMD EPYC).", "r²SCAN DFPT electron–phonon coupling with its ground state, Boltzmann resistivity and Eliashberg equations (4 atoms, 432 k-points, 16-point q-mesh, 8,192-point fine k- and q-mesh): 32 min on 16 vCPUs (AMD EPYC).", "r²SCAN DFPT electron–phonon coupling with its ground state, Boltzmann resistivity and Eliashberg equations (4 atoms, 432 k-points, 16-point q-mesh, 27,648-point fine k- and q-mesh): 22 min on 60 vCPUs (Intel Xeon).", "Together these used 31 vCPU-hours."]}}